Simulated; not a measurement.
{"formula": "CaV2O5", "space_group": "Cmcm", "property": "electronic permittivity and Born charges", "method": {"name": "HSE06 perturbation theory, with the ions held, on the structure from r²SCAN+U (U = 1 eV on V), in its magnetic order", "program": "dft", "known_error": "In our tests of HSE06 on 15 magnetic insulators, beside four in which it gave no value or didn't finish, the electronic permittivity was typically 6% from the measured one, and no crystal's mean error was much over 10%, except in two compounds of Eu, whose values were 20 and 51% too high."}, "notes": ["The indices and the reflectance, at normal incidence, hold well below the gap and above the vibrations, and the polarisability is by Clausius and Mossotti's relation. A single permittivity is a mean over directions, and the single index and the reflectance follow from the mean electronic permittivity. The principal indices are listed lowest first, and the birefringence is their spread.", "Tensors have x along a and y in the plane of a and b, and a Born tensor is that of the atom at its site's listed position, with a row for each direction of the field. An element's sites are numbered in the structure's order.", "The structure's stability wasn't tested in HSE06.", "The remaining notes are on the crystal's structure and ground state.", "r²SCAN+U can choose the wrong magnetic order, or give one to a crystal that really has none.", "A U can give moments to a compound with one d electron that really has none, as it does the metal SrVO₃, and VO₂, whose ions really pair."], "values": {"electronic_permittivity": 3.3, "refractive_index": 1.82, "principal_refractive_indices": [1.784, 1.817, 1.845], "birefringence": 0.061, "reflectance_below_the_gap": 0.084, "electronic_polarisability_Å3_per_formula_unit": 11.9, "electronic_permittivity_tensor": [[3.3, 0, 0], [0, 3.18, 0], [0, 0, 3.4]], "born_charges_e": [{"site": "Ca", "mean": 2.56, "tensor": [[2.06, 0, 0], [0, 3.23, 0], [0, 0, 2.4]]}, {"site": "V", "mean": 3.39, "tensor": [[3.6, 0, 0], [0, 2.9, -0.01], [0, -0.24, 3.68]]}, {"site": "O1", "mean": -2.19, "tensor": [[-1.59, 0, 0], [0, -1.61, 0], [0, 0, -3.38]]}, {"site": "O2", "mean": -1.52, "tensor": [[-0.69, 0, 0], [0, -2.82, 0.46], [0, 0.75, -1.03]]}, {"site": "O3", "mean": -2.06, "tensor": [[-3.14, 0, 0], [0, -0.89, -0.14], [0, -0.17, -2.16]]}]}, "structure": {"cell": {"a": 3.744, "b": 11.037, "c": 11.163}, "sites": [["Ca", "4c", 0, 0.1016, 0.25], ["V", "8f", 0, 0.203, 0.5962], ["O", "4c", 0, 0.7126, 0.25], ["O", "8f", 0, 0.0577, 0.6181], ["O", "8f", 0, 0.2389, 0.0749]], "relaxed_in": "r²SCAN+U (U = 1 eV on V)", "starting_structure": "a calculated one from the Alexandria database"}, "ground_state": {"method": "r²SCAN+U", "program": "dft", "energy_above_hull_meV_per_atom": 67, "magnetic_order": "antiferromagnetic"}, "notes_on_the_results": {"notes": ["The remaining notes are on the crystal's structure and ground state.", "The crystal lies 67 meV per atom above another structure of this formula, one from the Materials Project in space group Pmmn."]}, "run_times": {"this_property": ["HSE06 single point (16 atoms, 24 k-points, spin-polarised): 89 s on 16 vCPUs (AMD EPYC).", "HSE06 DFPT permittivity and Born charges with their ground state (16 atoms, 24 k-points, further k-points of its own for the field's response, spin-polarised): 3.3 min on 32 vCPUs (AMD EPYC).", "Together these used 2.2 vCPU-hours."]}}